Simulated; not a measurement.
{"formula": "Ca2BiFeO6", "space_group": "C2/m", "property": "refractive index and optical absorption", "method": {"name": "r²SCAN+U by independent particles, moved to HSE06's gap, without excitons, local fields, phonons or spin–orbit coupling", "program": "dft", "known_error": "We have no test on magnets, and in our tests on 54 other crystals with direct gaps over 1.2 eV, it missed the refractive index measured below the gap by 3% on average."}, "notes": ["In a magnet one shift for all transitions is crude, and those within an ion's own shell, which colour many such crystals, are missing. Its magnetic order, with its orbitals, has less symmetry than the given structure, and so adds to any difference between polarisations. Domains, or warmth, would average that part out. If p, d or f levels of Bi form a band edge, spin–orbit coupling mixes them, which can brighten a weak or forbidden transition, though not one that parity forbids, and can shrink the spread between polarisations.", "The onsets share the error of HSE06's gap. In our tests on 44 magnetic insulators of 3d metals, HSE06 missed the measured gap, mostly an edge of absorption, by 0.7 eV on average, and was usually too wide.", "The remaining notes are on the crystal's structure and ground state.", "In our tests on oxides, the gap in r²SCAN with a U missed measured ones by 0.5 eV on average, and was about as often too wide as too narrow.", "r²SCAN+U can choose the wrong magnetic order, or give one to a crystal that really has none."], "structure": {"cell": {"a": 9.647, "b": 5.623, "c": 5.609, "beta": 124.72}, "sites": [["Ca", "4i", 0.2482, 0, 0.7254], ["Bi", "2a", 0, 0, 0], ["Fe", "2d", 0, 0.5, 0.5], ["O", "4i", 0.255, 0, 0.1455], ["O", "8j", 0.0616, 0.255, 0.3178]], "relaxed_in": "r²SCAN+U (U = 2.5 eV on Fe)", "starting_structure": "a calculated one from the Alexandria database"}, "values": {"refractive_index_at_long_wavelengths": 2.25, "electronic_permittivity": 5.06, "refractive_index_at_589_nm": 2.43, "refractive_index_at_589_nm_by_polarisation": {"at 43° from a": 2.38, "at 52° from a": 2.42, "at 42° from c": 2.48}, "birefringence_at_long_wavelengths": 0.059, "birefringence_at_589_nm": 0.102, "abbe_number": null, "onset_of_direct_absorption_at_1_per_μm_eV": 2.55, "onset_above_band_gap_eV": 0.42, "onset_of_direct_absorption_at_10_per_μm_eV": 3.15, "direct_absorption_at_589_nm_per_μm": 0, "efficiency_of_an_ideal_solar_cell_0.5_μm_thick_by_direct_absorption_percent": 9.5}, "ground_state": {"method": "r²SCAN+U", "program": "dft", "energy_above_hull_meV_per_atom": 19, "magnetic_order": "antiferromagnetic"}, "notes_on_the_results": {"notes": ["Every transition is moved up by 0.75 eV, which makes the least direct gap 2.34 eV, as in HSE06. The band gap in HSE06 is 2.13 eV, and without phonons nothing is absorbed between the two.", "The transition across r²SCAN+U's least direct gap is forbidden or nearly so: its Kane energy 2|p|²/m is under 0.01 eV. The first transition at that point whose mean Kane energy is 1 eV or more lies 1.07 eV higher.", "Some polarisation reaches 1 per μm at 2.53 eV, and at 2.75 eV all of them do, a spread of 0.22 eV. The first polarisation lies at 39° from b and the last at 39° from c, 89° apart.", "Up to 9 eV, the mean ε₂, smoothed, has a peak of 5.7 at 4.0 eV.", "The mean index rises by 0.2702 from 656 to 486 nm, for an Abbe number of 5.3, which doesn't count, since the crystal absorbs at or near those wavelengths.", "Sunlight (AM1.5G) offers 12.0 mA/cm² above the band gap of 2.13 eV, of which a film 500 nm thick on a mirror, with no reflection at its front, absorbs 5.7 by direct transitions. With only the radiative loss of a perfect absorber with that gap, a film's efficiency would be 9.5%."]}, "run_times": {"this_property": ["HSE06 single point with band energies (20 atoms, 36 k-points, bands at 6 k-points, spin-polarised): 60 s on 16 vCPUs (AMD EPYC).", "r²SCAN+U single point with independent-particle optics, 2 runs (20 atoms, 150 k-points, spin-polarised): 62 s (1 k-point for the optics, 58 empty bands) and 25 min (86 empty bands) on 16 vCPUs (AMD EPYC).", "Together these used 7.1 vCPU-hours."]}}